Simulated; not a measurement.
{"formula": "HfMnAl2", "space_group": "P4/mmm", "property": "orbital make-up of the electronic states", "method": {"name": "r²SCAN, with Löwdin's projections of the states", "program": "our DFT code", "known_error": "In our tests on 61 crystals, our DFT code and VASP agreed within 0.05 eV on a centre and 1 point on a share nine times in ten, but another choice of orbitals often changes a share by 10 to 60% of itself, and typically moves a centre by 0.1 eV, or by 0.3 for an early metal's d and 0.7 for a metal's p."}, "notes": ["Our DFT code projects the states on free atoms' orbitals, made orthogonal by Löwdin's method, and our own script averages over energy, so counts and shares are approximate.", "A shell's centre is the mean energy of the middle 80% of its filled states, over all its element's atoms, and its marks are the means around their 10% and 90% points. Its count includes its share of the bonds, so a formally empty shell has one too.", "Energies are from the Fermi level, and states are counted down to −12 eV, or −17 for Hf 5d and Al 3p. A shell may have gaps between its marks, so its centre is a mean and needn't be a level. Weight in a distant band can pull a mark far out, and the centre too.", "Densities of states are of both spins, and are converged to about 5%, except beside narrow peaks and in dips. Those at the Fermi level are averaged over about 0.1 eV, so beside a steep edge they take in its tail.", "The rest of the states lies in shells that aren't named, such as most elements' outer s, or in no orbital, as between the atoms. Most metals' empty p shells aren't projected on, so their neighbours' counts and shares take in part of that weight.", "These states are calculated without spin–orbit coupling, which would split Hf 5d.", "The remaining notes are on the crystal's structure and ground state.", "r²SCAN can give a metal moments that are too large, or that the real one lacks, and can choose the wrong order."], "caution": "The crystal's structure or ground state is in some doubt; see the notes after the results.", "structure": {"cell": {"a": 4.078, "c": 4.002}, "sites": [["Hf", "1a", 0, 0, 0], ["Mn", "1c", 0.5, 0.5, 0], ["Al", "2e", 0, 0.5, 0.5]], "relaxed_in": "r²SCAN", "starting_structure": "a calculated one from the Alexandria database"}, "values": {"filled_shells": {"Hf 5d": {"electrons_per_atom": 3.5, "centre_eV": -2.21, "lower_mark_eV": -5.4, "upper_mark_eV": -0.4}, "Mn 3d": {"electrons_per_atom": 5.6, "centre_eV": -2.77, "lower_mark_eV": -4.1, "upper_mark_eV": -0.8}, "Al 3p": {"electrons_per_atom": 2.3, "centre_eV": -3.27, "lower_mark_eV": -6.9, "upper_mark_eV": -0.9}}, "states_at_the_fermi_level_per_eV_per_atom": 0.37, "mean_states_per_eV_per_atom_in_ranges_from_the_fermi_level": {"−1.5 to 0 eV": 0.6, "−0.3 to 0 eV": 0.41, "0 to 0.3 eV": 0.46, "0 to 1.5 eV": 0.52}, "shares_at_the_fermi_level_percent": {"Mn 3d": 37, "Hf 5d": 36, "Al 3p": 17, "the rest": 9}, "states_at_the_fermi_level_per_eV_per_atom_of_its_element": {"Hf 5d": 0.54, "Mn 3d": 0.55, "Al 3p": 0.13}}, "ground_state": {"method": "r²SCAN", "program": "our DFT code", "energy_above_hull_meV_per_atom": 83, "magnetic_order": "antiferromagnetic"}, "notes_on_the_results": {"notes": ["Within 1.5 eV of the Fermi level the density of states, per eV and atom and averaged over about 0.1 eV, is highest (0.78) at −0.45 eV. Within 1.5 eV of the Fermi level it is lowest (0.37) at the Fermi level.", "The remaining notes are on the crystal's structure and ground state.", "In its magnetic order, a distortion strains the crystal by up to 0.3%, which is averaged out in the structure that is given."]}, "run_times": {"this_property": ["Our DFT code, r²SCAN single point with density of states (8 atoms, 324 k-points, 2,304-point k-mesh for the density of states, spin-polarised): 43 s on 16 vCPUs (Intel Xeon)."]}}